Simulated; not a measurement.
{"formula": "TiCoSb", "space_group": "F-43m", "property": "sound speeds, the Debye temperature, and rough estimates of the thermal conductivity", "method": {"name": "Christoffel's equation for sound, starting from the crystal as relaxed in r²SCAN", "program": "dft", "run_in": "r²SCAN", "by_quantity": ["Debye temperature, longitudinal speed of sound, transverse speed of sound: r²SCAN, from the elastic constants"], "in_general": "The elastic constants, from strained cells in the ground state's own method, give the speeds and the Debye temperature. Cahill's model gives the conductivity of a glass, and Slack's formula a rough one for the crystal, with no scattering calculated and the anharmonicity guessed from Poisson's ratio. In our test on 51 measured crystals, with r²SCAN's elastic constants, Slack's was typically off by a factor of 2.6, either way. The ground state's own program gives the stresses. Our own scripts fit the elastic constants to them, and apply the published formulas."}, "structure": {"cell": {"a": 5.853}, "sites": [["Ti", "4a", 0, 0, 0], ["Co", "4c", 0.25, 0.25, 0.25], ["Sb", "4b", 0.5, 0.5, 0.5]], "relaxed_in": "r²SCAN", "starting_structure": "a calculated one from the Materials Project"}, "values": {"longitudinal_sound_speed_of_a_polycrystal_in_km/s": 5.94, "shear_sound_speed_of_a_polycrystal_in_km/s": 3.35, "Debye_mean_of_the_sound_speeds_in_km/s": 3.72, "highest_sound_speed_in_any_direction_in_km/s": 6.18, "lowest_sound_speed_in_any_direction_in_km/s": 3.16, "acoustic_impedance_of_a_polycrystal_in_MRayl": 45.0, "Debye_temperature_from_the_elastic_constants_in_K": 433, "least_lattice_thermal_conductivity_at_300_K_by_Cahill's_model_in_W/(m_K)": 0.94, "lattice_thermal_conductivity_at_300_K_by_Slack's_formula_in_W/(m_K)": 31.8}, "notes_on_the_results": {"notes": ["Sound, from the elastic constants by the DFT code's r²SCAN: in a polycrystal 5.94 km/s lengthwise and 3.35 in shear, from a bulk modulus of 154 GPa, a shear modulus of 84.9 GPa and a density of 7.57 g/cm³. Its acoustic impedance is 45.0 MRayl.", "The three waves' speeds in km/s are 6.18, 3.16 and 3.16 along a. Over all directions they range from 3.16 to 6.18.", "Debye temperature: 433 K, from a mean speed of 3.72 km/s, which is over the single crystal's directions and weights the slowest waves most.", "Cahill's model gives 0.94 W/(m K) at 300 K for the conductivity that its lattice would have as a glass, which is roughly the least that it could have.", "Slack's formula gives 32 W/(m K) at 300 K, for 3 atoms in the primitive cell and a Grüneisen parameter of 1.59, which is only guessed from Poisson's ratio, 0.27. No scattering of phonons was calculated."]}, "run_times": {"this_calculation": ["r²SCAN relaxation in a fixed cell for the elastic constants, 2 runs (3 atoms, 7×7×7 k-mesh, 3 steps): 8 to 14 s each on 4 vCPUs (Intel Xeon Platinum 8488C)."]}}